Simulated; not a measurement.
{"formula": "La5Bi4Se", "space_group": "Immm", "property": "orbital make-up of the electronic states", "method": {"name": "r²SCAN+rVV10, with Löwdin's projections of the states", "program": "our DFT code", "known_error": "In our tests on 61 crystals, our DFT code and VASP agreed within 0.05 eV on a centre and 1 point on a share nine times in ten, but another choice of orbitals often changes a share by 10 to 60% of itself, and typically moves a centre by 0.1 eV, or by 0.3 for an early metal's d and 0.7 for a metal's p."}, "notes": ["Our DFT code projects the states on free atoms' orbitals, made orthogonal by Löwdin's method, and our own script averages over energy, so counts and shares are approximate.", "A shell's centre is the mean energy of the middle 80% of its filled states, over all its element's atoms, and its marks are the means around their 10% and 90% points. Its count includes its share of the bonds, so a formally empty shell has one too.", "Energies are from the Fermi level, and states are counted down to −12 eV, or −17 for La 5d, Bi 6s, Bi 6p and Se 4p. A shell may have gaps between its marks, so its centre is a mean and needn't be a level. Weight in a distant band can pull a mark far out, and the centre too.", "Densities of states are of both spins, and are converged to about 5%, except beside narrow peaks and in dips. Those at the Fermi level are averaged over about 0.1 eV, so beside a steep edge they take in its tail.", "The rest of the states lies in shells that aren't named, such as most elements' outer s, or in no orbital, as between the atoms. Most metals' empty p shells aren't projected on, so their neighbours' counts and shares take in part of that weight.", "The d shell of La is wide enough to take in part of the neighbours' states, so its weight in the filled states and at the Fermi level can be too high.", "The f shell of La is empty in the free atom, so its count is mixed in from other states, and its weight in the filled states and at the Fermi level depends much on the projection.", "These states are calculated without spin–orbit coupling, which would split Bi 6p and Se 4p."], "structure": {"cell": {"a": 4.61, "b": 6.539, "c": 23.037}, "sites": [["La", "2a", 0, 0, 0], ["La", "4i", 0, 0, 0.2013], ["La", "4i", 0, 0, 0.4052], ["Bi", "4j", 0.5, 0, 0.0995], ["Bi", "4j", 0.5, 0, 0.3039], ["Se", "2d", 0.5, 0, 0.5]], "relaxed_in": "r²SCAN+rVV10", "starting_structure": "a calculated one from the Alexandria database"}, "values": {"filled_shells": {"La 5d": {"electrons_per_atom": 2.0, "centre_eV": null, "lower_mark_eV": null, "upper_mark_eV": -1.0}, "La 4f": {"electrons_per_atom": 0.2, "centre_eV": -1.75, "lower_mark_eV": -4.2, "upper_mark_eV": -0.6}, "Bi 6s": {"electrons_per_atom": 1.6, "centre_eV": -10.69, "lower_mark_eV": -11.0, "upper_mark_eV": -10.5}, "Bi 6p": {"electrons_per_atom": 3.7, "centre_eV": -2.18, "lower_mark_eV": -3.2, "upper_mark_eV": -1.3}, "Se 4p": {"electrons_per_atom": 4.6, "centre_eV": -4.09, "lower_mark_eV": -4.5, "upper_mark_eV": -3.2}}, "states_at_the_fermi_level_per_eV_per_atom": 0.3, "mean_states_per_eV_per_atom_in_ranges_from_the_fermi_level": {"−1.5 to 0 eV": 0.29, "−0.3 to 0 eV": 0.23, "0 to 0.3 eV": 0.35, "0 to 1.5 eV": 1.17}, "shares_at_the_fermi_level_percent": {"La 5d": 72, "Bi 6p": 11, "La 4f": 11, "Se 4p": 1, "the rest": 4}, "states_at_the_fermi_level_per_eV_per_atom_of_its_element": {"La 5d": 0.44, "La 4f": 0.068, "Bi 6s": 0.002, "Bi 6p": 0.086, "Se 4p": 0.03}}, "ground_state": {"method": "r²SCAN+rVV10", "program": "our DFT code", "energy_above_hull_meV_per_atom": 12, "magnetic_order": "none"}, "notes_on_the_results": {"notes": ["Part of La 5d lies far down, among the s bands, which pull its lower mark down to −7.8 eV, and can pull its centre too, which comes out at −2.51 eV, so neither is given as a value.", "Within 1.5 eV of the Fermi level the density of states, per eV and atom and averaged over about 0.1 eV, is highest (7.25) at the upper end of that range. Within 1.5 eV of the Fermi level it is lowest (0.057) at −0.65 eV."]}, "run_times": {"this_property": ["Our DFT code, r²SCAN+rVV10 single point with density of states (10 atoms, 8×8×8 k-mesh, 15×15×15 k-mesh for the density of states): 1.9 min on 16 vCPUs (AMD EPYC)."]}}